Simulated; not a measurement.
{"formula": "Zr2Ta2Ru", "space_group": "I4/mmm", "property": "Bader charges", "method": {"name": "r²SCAN, with Bader's analysis of the density", "program": "our DFT code", "known_error": "In our tests on over 100 crystals, our DFT code's and VASP's mean charges of an element differed by 0.01 e in the median, and by about 0.3 e at most, in perchlorates, where our DFT code's match a calculation with all the electrons."}, "notes": ["A Bader charge is not an oxidation state: in a salt it's usually smaller, and in an alloy it also counts how the atoms share the space.", "Our own script averages the atoms' charges, and gives any maximum of the density on a bond between two like atoms of a non-metal or metalloid to those atoms.", "Electrons between the atoms, as in an electride, count as an atom's unless the density has a maximum there.", "The values leave out spin–orbit coupling."], "structure": {"cell": {"a": 3.321, "c": 16.891}, "sites": [["Zr", "4e", 0, 0, 0.4049], ["Ta", "4e", 0, 0, 0.2061], ["Ru", "2a", 0, 0, 0]], "relaxed_in": "r²SCAN", "starting_structure": "a calculated one from the Alexandria database"}, "values": {"mean_charges_e": {"Zr": 1.23, "Ta": -0.4, "Ru": -1.67}, "mean_basin_volumes_Å3": {"Zr": 14.7, "Ta": 20.3, "Ru": 23.1}}, "ground_state": {"method": "r²SCAN", "program": "our DFT code", "energy_above_hull_meV_per_atom": 86, "magnetic_order": "none"}, "run_times": {"this_property": ["Our DFT code, r²SCAN single point with Bader charges (5 atoms, 1,125 k-points): 10 s on 4 vCPUs (AMD EPYC)."]}}